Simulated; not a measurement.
{"fragment": "SiCl2", "formula": "SiCl2", "face": "NiSi(010)", "about": "Part of a network of reactions for the thermal atomic layer deposition of NiSi on itself. The slab was cut from the crystal at rev-vdW-DF2's lattice (a = 5.156, b = 3.364, c = 5.600 Å), and is 6.7 Å thick, with its lowest 40% of atoms held and Ni and Si outermost. In rev-vdW-DF2 its surface energy is 16% above that of the lowest face that was tried, (111), at chemical potentials midway between those of the film's equilibria with its two neighbouring solids. In rev-vdW-DF2's tests of this slab with Cl, CO and an adatom, a finer k-mesh than the energies' moved an energy of adsorption by up to 0.01 eV (0.9%), a wider cell (where the site was the same) by 0.05 eV (3.9%), and more held layers by 0.03 eV (2.3%), where the percentages are of those energies' mean size. Large adsorbates in the wide cell also shift the top atoms sideways, by up to 0.5 Å, which those tests don't cover. ", "method": "Plane-wave PAW DFT. rev-vdW-DF2 made the structures and vibrations, from starts that learned potentials proposed, and r²SCAN+rVV10, optB88-vdW and RPBE are single points on those structures. optB88-vdW is close kin to rev-vdW-DF2, so their agreement shows little, and RPBE has no dispersion, so it binds large fragments too weakly. A star marks what is adsorbed. Each fragment is alone in its cell on a clean face, where a film that grows is crowded and rough. Energies are electronic, with no zero-point energy unless they say so. The slab is Ni40Si40, with its lowest 32 atoms held, in a cell of 1.16 nm² by 22.5 Å, with a dipole correction. Its k-mesh is 2×2 shifted for structures and 3×3 shifted for energies, which are extrapolated from a Gaussian smearing of 0.2 eV. Each energy had a search for lower electronic states. rev-vdW-DF2's also tested for a magnet, and the other methods have spin only where it found one. Free molecules and solids were relaxed in rev-vdW-DF2 too, in cells and meshes of their own, and each method has one cutoff for them and the slab. Atoms count as bonded within 1.22 times the sum of their covalent radii plus 0.1 Å, and hollows of different stacking aren't told apart. Wavenumbers are with the slab held still, so by the reduced mass the stretch of a bond to one of its atoms is too low, by up to about half where that atom is much the lighter.", "search": "The learned potential PET-MAD relaxed 112 starts, which were made by docking it at random sites. It then tried 64 changes to the lowest. Another learned potential relaxed 144 more starts. DFT relaxed 4 of the proposed structures.", "known_errors": ["Against 9 binding energies of H, O and small molecules on Ru, Rh and Ir, derived from measurements, the mean absolute error was 0.33 eV (29% of the mean size) in rev-vdW-DF2, 0.49 (43%) in r²SCAN+rVV10, 0.33 (29%) in optB88-vdW and 0.29 (25%) in RPBE. In rev-vdW-DF2, all of them were too strong. RPBE's error is mostly that of NH₃ and two alkanes, which it binds too weakly or not at all. In rev-vdW-DF2, 7 differences between them of over 0.2 eV (0.61 on average) were 25% off, and 100% had the right sign. So rev-vdW-DF2 missed our pass mark (0.2 eV and 25%, with differences under 50% off and 85% right in sign). Trends between faces are barely tested. No measured case had a halogen, a precursor or a large ligand, or was on Mo or a compound.", "A random 75 early fragments were searched again, about three times as hard and from another seed. In rev-vdW-DF2 that found a state over 0.1 eV lower (3% of a mean formation energy) in 6 of them, by at most 0.8 eV. The larger ones among them had had about 50 to 65 starts on PET-MAD, where later ones have 112."], "first_starts_that_became_something_else_on_PET-MAD": {"SiCl* + Cl*": 27, "2 Cl* + Si*": 2}, "adsorption_energy_eV": {"reaction": "SiCl2(g) → SiCl2*", "rev-vdW-DF2": -2.65, "r²SCAN+rVV10": -3.19, "optB88-vdW": -2.61, "RPBE": -1.91, "range": "1.28 eV, 49% of their mean size (0.58 eV without RPBE)", "signs": "agree"}, "formation_energy_eV": {"reaction": "2 HCl(g) + SiH4(g) → SiCl2* + 3 H2(g)", "rev-vdW-DF2": -2.85, "r²SCAN+rVV10": -3.1, "optB88-vdW": -2.86, "RPBE": -1.99, "range": "1.11 eV, 41% of their mean size (0.25 eV without RPBE)", "signs": "agree"}, "desorption": {"about": "Whole, by detailed balance with an ideal gas, assuming that every collision sticks with no barrier, on 15 sites a nm². It may react sooner. The adsorbate's atoms vibrate harmonically on a rigid slab, with imaginary modes and those under 50 cm⁻¹ raised to that, which understates the entropy of what is loosely bound.", "°C": [200, 300, 400], "rev-vdW-DF2_zero_point_change_on_adsorbing_eV": 0.05, "free_energy_of_adsorption_at_10_Pa_eV": {"rev-vdW-DF2": [-1.31, -1.04, -0.78], "r²SCAN+rVV10": [-1.85, -1.58, -1.32], "optB88-vdW": [-1.27, -1.0, -0.74], "RPBE": [-0.57, -0.31, -0.04]}, "log10_rate_constant_per_s": {"rev-vdW-DF2": [-10.0, -5.3, -2.0], "r²SCAN+rVV10": [-15.8, -10.1, -6.1], "optB88-vdW": [-9.6, -4.9, -1.7], "RPBE": [-2.1, 1.2, 3.5], "range": [13.7, 11.3, 9.6], "range_without_RPBE": [6.2, 5.2, 4.4]}}, "in_rev-vdW-DF2": {"bonded": "Cl to 1 Ni; Si to 2 Si", "bonds_to_the_slab_Å": {"Cl1–Ni(s)": [2.46], "Si2–Si(s)": [2.33, 2.35]}, "own_bonds_Å": {"Cl1–Si2": 2.16, "Si2–Cl3": 2.07}, "bader_charge_e": -0.27, "bader_charges_e": {"Cl1": -0.68, "Si2": 1.14, "Cl3": -0.73}, "work_function_eV": {"clean": 5.01, "with_it": 5.12}, "d_band_centre_of_the_bonded_atoms_when_clean_eV": -1.77, "largest_move_of_a_slab_atom_Å": 0.23, "wavenumbers_cm-1": "54 66 90 121 142 215 330 416 530", "poses_and_their_eV_above_it_on_the_structures_mesh": [["Cl to 1 Ni; Si to 2 Si", 0.0], ["Si to 2 Si; Cl to 1 Ni", 0.12], ["Si to 2 Ni and 1 Si; Cl to 1 Si", 0.25], ["Si to 2 Ni and 1 Si; Cl to 1 Ni", 0.34]], "structure_Å": "Cl1 0.00 0.00 2.33; Si2 1.78 -1.03 1.67; Cl3 2.79 -1.62 3.38; Ni(s) -0.83 -0.51 0.07; Si(s) 2.88 0.30 0.07; Si(s) 0.73 -2.29 0.02"}, "run_times": ["a search for a fragment's poses with the learned potential PET-MAD (83 atoms): 280 s on 16 vCPUs (AMD EPYC).", "relaxations with a learned potential, and not DFT (83 atoms): 19 s on one shared H100.", "rev-vdW-DF2 relaxation of a slab, 5 runs (80 to 83 atoms): 40 to 255 s each on 16 vCPUs (AMD EPYC, Intel Xeon).", "rev-vdW-DF2 single point on a slab, with a search for lower electronic states, 3 runs (80 to 83 atoms): 25 to 429 s each on 16 vCPUs (AMD EPYC, Intel Xeon).", "r²SCAN+rVV10 single point on a slab, with a search for lower electronic states, 2 runs (80 to 83 atoms): 233 to 243 s each on 16 vCPUs (AMD EPYC, Intel Xeon).", "optB88-vdW single point on a slab, with a search for lower electronic states, 2 runs (80 to 83 atoms): 48 to 119 s each on 16 vCPUs (Intel Xeon).", "RPBE single point on a slab, with a search for lower electronic states, 2 runs (80 to 83 atoms): 28 to 37 s each on 16 vCPUs (AMD EPYC).", "rev-vdW-DF2 force constants of an adsorbate by finite differences in the DFT code (83 atoms): 621 s on 16 vCPUs (Intel Xeon)."]}